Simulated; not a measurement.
{"material": "amorphous Al₆₁Nb₃₉ oxide", "nominal_atomic_percent": {"Al": 21.11, "Nb": 13.49, "O": 65.4}, "how_its_cells_were_made": "The learned potential PET-MAD-S 1.6 cooled 6 melts of about 99 atoms (starting temperature 3200 to 3800 K) at 71 to 84 K/ps, with its pressure corrected to DFT's, to 45% of their starting temperature, and then to 300 K in a few ps. VASP, in r²SCAN+rVV10 without spin, then relaxed each glass's atoms and volume at 0 K. Springs kept the hot anions from pairing. So fast a quench leaves more disorder than a real glass has, and the composition may really crystallise or unmix.", "cell": "Number 4 of 6. One cell's values scatter about the glass's.", "atoms_in_the_cell": {"Al": 21, "Nb": 13, "O": 64}, "structure": {"method": "A learned potential's quench, last relaxed in r²SCAN+rVV10 by our DFT code.", "cubic_cell_side_angstrom": 10.666, "positions_angstrom": {"Al": [[0.25, 2.35, 4.04], [2.25, 6.9, 5.81], [6.9, 4.91, 0.14], [2.56, 9.39, 0.13], [5.25, 2.46, 1.83], [7.8, 0.25, 0.4], [6.46, 2.42, 9.8], [5.54, 1.07, 6.77], [0.27, 5.16, 3.99], [6.99, 7.86, 10.09], [9.84, 8.53, 10.32], [9.83, 10.08, 4.9], [0.04, 4.66, 6.78], [8.4, 4.34, 4.66], [5.12, 10.16, 0.58], [2.57, 3.74, 2.58], [6.36, 7.53, 6.86], [10.35, 0.56, 1.31], [2.4, 0.74, 2.08], [7.54, 8.16, 4.38], [9.07, 7.54, 7.34]], "Nb": [[4.05, 6.47, 1.01], [4.31, 8.73, 3.81], [3.23, 3.52, 5.92], [7.6, 1.17, 3.87], [0.7, 9.55, 7.5], [1.17, 8.29, 2.6], [3.89, 5.9, 7.97], [9.21, 6.52, 1.87], [2.62, 0.37, 5.38], [6.45, 4.02, 7.3], [9.92, 1.91, 9.15], [3.7, 9.36, 8.09], [5.19, 5.2, 4.15]], "O": [[7.96, 2.96, 3.71], [6.94, 5.48, 4.52], [3.79, 5.9, 5.77], [3.41, 2.28, 2.08], [8.13, 9.81, 4.35], [5.84, 3.51, 0.46], [9.9, 8.94, 6.36], [2.51, 0.13, 7.38], [2.74, 10.27, 3.47], [1.9, 9.28, 9.19], [7.36, 7.92, 8.34], [9.46, 10.2, 10.66], [5.94, 1.09, 0.33], [4.24, 9.91, 5.39], [1.18, 9.93, 1.26], [6.0, 1.27, 2.91], [10.22, 8.35, 8.63], [3.76, 6.22, 9.83], [2.18, 6.29, 7.64], [7.1, 4.18, 9.19], [7.89, 7.49, 5.96], [4.26, 9.05, 9.98], [3.24, 4.22, 4.13], [7.94, 3.89, 6.36], [4.1, 4.05, 7.79], [6.76, 9.46, 0.14], [5.96, 5.85, 7.36], [10.61, 9.1, 3.59], [9.7, 5.94, 7.34], [10.21, 3.39, 8.19], [1.94, 2.09, 4.83], [6.0, 2.21, 8.06], [0.18, 1.83, 0.04], [10.66, 7.77, 1.01], [10.54, 0.51, 8.07], [0.57, 6.47, 2.75], [0.84, 10.48, 5.61], [3.43, 0.12, 0.77], [2.21, 8.51, 6.68], [6.03, 6.5, 0.24], [8.37, 5.06, 1.06], [10.19, 3.81, 5.14], [4.66, 7.82, 7.49], [5.39, 4.01, 2.82], [5.79, 8.04, 4.89], [5.07, 9.35, 2.28], [0.75, 1.29, 2.57], [9.65, 1.16, 4.53], [3.99, 1.7, 6.13], [4.69, 6.74, 2.9], [5.32, 3.8, 5.65], [0.88, 5.93, 5.41], [8.6, 0.76, 1.93], [0.89, 3.8, 3.02], [2.56, 7.78, 4.08], [2.82, 7.93, 1.24], [8.08, 1.62, 9.8], [6.79, 1.1, 5.59], [3.07, 5.03, 1.46], [1.69, 3.84, 6.78], [8.54, 7.4, 0.03], [9.25, 5.45, 3.53], [5.16, 10.44, 7.88], [8.02, 7.6, 2.76]]}}, "density": {"method": "The volume that VASP's r²SCAN+rVV10 gave after the learned potential's quench.", "known_error": "It was 4% from the measured density (root mean square) in 45 oxide glasses and dense films.", "g_per_cm3": 3.83}, "thermal_conductivity": {"method": "Calculated by the harmonic theory of Allen and Feldman, in r²SCAN+rVV10 without spin, by our plane-wave PAW DFT code. That relaxed the cell's atoms again at its volume, to 0.003 eV/Å, and found its force constants by perturbation theory, at 500 eV and Γ. They were interpolated to 4×4×4 wavevectors, with the long-ranged forces of the Born charges. A mode's diffusivity sums its couplings to the others by the heat flux, and we gave that sum's delta function a Gaussian's standard deviation of 1.4 meV, which is four spacings of the lower half of the modes. The modes have Bose–Einstein statistics, and the structure is frozen at every temperature. Anharmonicity, the long free paths of sound waves, any electrons' heat and a film's interfaces are left out.", "known_error": "It usually reads low, and it failed its check on films. For about 55 bulk oxide glasses at room temperature, it gave a median 0.8 of the measured value, and 0.65 to 1.1 for eight in ten. About a quarter of those were measured as diffusivities, which we multiplied by our own heat capacities. For 19 oxide and nitride films the median was 0.8 too, but that range was 0.5 to 1.6, and it predicted the changes between one laboratory's films no better than assuming none. In–Zn and In–Ga–Zn oxides read 0.45 to 0.75, and no oxide of Hf or Zr could be checked. Other temperatures are nearly unchecked, and the cold values can be much lower still, as Si₃N₄'s was at 100 K.", "at_300_k_w_per_m_k": 1.08, "along_x_y_and_z_at_300_k_w_per_m_k": [1.06, 1.1, 1.08], "by_temperature_w_per_m_k": {"100 K": 0.461, "150 K": 0.689, "200 K": 0.861, "250 K": 0.987, "300 K": 1.08, "400 K": 1.2, "500 K": 1.27, "600 K": 1.32}}, "dielectric_response": {"method": "Perturbation theory in r²SCAN+rVV10 by our DFT code, on a shifted 2×2×2 mesh, with the ions' part from the harmonic modes at Γ. One soft mode can dominate that part in a cell.", "known_error": "These weren't themselves checked against measurements. In 356 oxide cells both constants were a median 2% above those of a method in VASP, whose static constant erred by about 25% against measured oxides. That one was 1.6 to 1.8 times too high for five of nine films with much La or Zr, and only 0.4 to 0.6 of the four highest measured constants, those of Nb₂O₅, SrTa₂O₆, LaLuO₃ and a bismuth borate.", "electronic_dielectric_constant": 3.57, "static_dielectric_constant": 12.2, "mean_born_charges_e": {"Al": 3.11, "Nb": 5.17, "O": -2.07}}, "run_times": ["r²SCAN+rVV10 relaxation, perturbation theory with a field and Allen–Feldman sums in our DFT code (98 atoms): 417 s on 16 vCPUs (AMD EPYC)."]}